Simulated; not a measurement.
{"formula": "LaY2Au3", "space_group": "P4/mmm", "property": "Mössbauer parameters", "of": {"nucleus": "197Au"}, "method": {"name": "r²SCAN", "program": "dft", "known_error": "Those of linear gold(I) were 11 to 38% too small, and those of square-planar gold(III) up to 1.9 mm/s off, most of all where the measured one is near zero."}, "notes": ["Spin–orbit coupling is left out, which can move the gradients at and beside Au. In our tests it moved some heavy elements' by next to nothing, and Bi's in Bi₂Se₃ by over half.", "The line was fitted to shifts from −1.47 to +2.45 mm/s, so one outside that range may be further off."], "caution": "Some of these results are doubtful; see the notes after them.", "values": {"sites": {"Au1": {"isomer_shift_mm_per_s": null, "quadrupole_splitting_mm_per_s": -0.4, "Vzz_1e21_V_per_m2": -3.81, "asymmetry": 0, "Vzz_axis": "along c (towards a neighbouring Au)"}, "Au2": {"isomer_shift_mm_per_s": null, "quadrupole_splitting_mm_per_s": -0.09, "Vzz_1e21_V_per_m2": -0.88, "asymmetry": 0, "Vzz_axis": "along c (towards a neighbouring Au)"}}}, "structure": {"cell": {"a": 3.643, "c": 10.943}, "sites": [["La", "1a", 0, 0, 0], ["Y", "2g", 0, 0, 0.3393], ["Au", "1d", 0.5, 0.5, 0.5], ["Au", "2h", 0.5, 0.5, 0.1897]], "relaxed_in": "r²SCAN", "starting_structure": "a calculated one from the Alexandria database"}, "ground_state": {"method": "r²SCAN", "program": "dft", "energy_above_hull_meV_per_atom": 52, "magnetic_order": "none"}, "notes_on_the_results": {"notes": ["The parameters are for atoms at rest. Velocities are for the γ ray of 77.3 keV. The splitting has the sign of eQVzz, for the ground level's tabulated quadrupole moment Q of +547 mb (Stone, IAEA, INDC(NDS)-0833, 2021). A site's number counts its element's sites in the structure's order.", "At Au1 the isomer shift comes out as +5.70 mm/s.", "At Au1, a coarser mesh of k-points changes the quadrupole splitting by 0.04 mm/s.", "At Au2 the isomer shift comes out as +6.36 mm/s.", "At Au2, a coarser mesh of k-points changes the quadrupole splitting by 0.02 mm/s.", "By Löwdin's projections in the DFT code, Au1's d orbitals hold 9.60 electrons, and dxy + dx²−y² − (dxz + dyz)/2 − dz² is 0.00, with z along the axis of Vzz; Au2's d orbitals hold 9.60 electrons, and dxy + dx²−y² − (dxz + dyz)/2 − dz² is +0.01, with z along the axis of Vzz. These counts move charge from anions to cations, so they compare only between sites with like neighbours, and to about 0.03 electron. A positive imbalance makes Vzz more positive, but uneven p orbitals, which aren't counted, often outweigh it.", "The isomer shift is against a source in Pt, from the density at the nucleus by a straight line that is fitted to the measured shifts of 12 sites. It misses those by nearly a fifth of their range, so the shift isn't given as a value."]}, "run_times": {"this_property": ["r²SCAN single point with electric field gradients (6 atoms, 2,704 k-points): 83 s on 4 vCPUs (Intel Xeon).", "r²SCAN single point with electric field gradients on a coarser k-mesh as a check (6 atoms, 1,296 k-points): 75 s on 4 vCPUs (Intel Xeon).", "r²SCAN single point (6 atoms, 588 k-points): 19 s on 4 vCPUs (AMD EPYC).", "Together these used 12 vCPU-minutes."]}}